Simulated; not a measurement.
{"formula": "Bi2(SO4)3", "space_group": "P2_1/c", "property": "electric field gradients and quadrupole couplings", "method": {"name": "r²SCAN", "program": "dft", "known_error": "In our tests on 74 crystals, 83 quadrupole couplings of various elements lay typically 10% from the measured ones, and within 25% four times in five, though small ones can be far off."}, "notes": ["The gradients are for atoms at rest. Vzz is the tensor's principal value of largest size. A coupling is the size of eQVzz/h, for the isotope's tabulated quadrupole moment Q (Stone, IAEA, INDC(NDS)-0833, 2021, and for Bi arXiv:2503.19488). A site's number counts its element's sites in the structure's order. The gradients are calculated with harder PAW data than usual, which can change the gradients at elements other than Bi by about a tenth.", "Spin–orbit coupling is left out, which can move the gradients at and beside Bi. In our tests it moved some heavy elements' by next to nothing, and Bi's in Bi₂Se₃ by over half.", "The remaining notes are on the crystal's structure and ground state.", "With spin–orbit coupling a gap in r²SCAN is usually too narrow, so it needn't be nearer the real one than the gap without."], "caution": "The crystal's structure or ground state is in some doubt; see the notes after the results.", "structure": {"cell": {"a": 8.811, "b": 9.437, "c": 14.479, "beta": 121.81}, "sites": [["Bi", "4e", 0.1481, 0.0274, 0.3824], ["Bi", "4e", 0.3449, 0.0406, 0.117], ["S", "4e", 0.0237, 0.6352, 0.6304], ["S", "4e", 0.2542, 0.1059, 0.6612], ["S", "4e", 0.4472, 0.7596, 0.9916], ["O", "4e", 0.0404, 0.7278, 0.1845], ["O", "4e", 0.127, 0.5251, 0.7158], ["O", "4e", 0.123, 0.0778, 0.6939], ["O", "4e", 0.0984, 0.6406, 0.5606], ["O", "4e", 0.1681, 0.0949, 0.9336], ["O", "4e", 0.161, 0.0997, 0.5411], ["O", "4e", 0.2633, 0.7052, 0.9425], ["O", "4e", 0.3282, 0.2517, 0.2004], ["O", "4e", 0.3971, -0.0018, 0.7087], ["O", "4e", 0.4249, 0.146, 0.4452], ["O", "4e", 0.4721, 0.6919, 0.4026], ["O", "4e", 0.4769, 0.6201, 0.5647]], "relaxed_in": "r²SCAN", "starting_structure": "a calculated one from the Alexandria database"}, "values": {"sites": {"Bi1": {"Vzz_1e21_V_per_m2": 11.1, "asymmetry": 0.15, "Vzz_axis": "at 76° to its shortest bond (to O)", "isotope": "209Bi", "quadrupole_coupling_size_MHz": 113, "highest_NQR_line_MHz": 18.9}, "Bi2": {"Vzz_1e21_V_per_m2": -5.63, "asymmetry": 0.05, "Vzz_axis": "at 81° to its shortest bond (to O)", "isotope": "209Bi", "quadrupole_coupling_size_MHz": 57.5, "highest_NQR_line_MHz": 9.58}, "S1": {"Vzz_1e21_V_per_m2": -1.67, "asymmetry": 0.55, "isotope": "33S", "quadrupole_coupling_size_MHz": 2.81, "highest_NQR_line_MHz": 1.47}, "S2": {"Vzz_1e21_V_per_m2": 1.07, "asymmetry": 0.78, "isotope": "33S", "quadrupole_coupling_size_MHz": 1.8, "highest_NQR_line_MHz": 0.988}, "S3": {"Vzz_1e21_V_per_m2": 0.89, "asymmetry": 0.35, "isotope": "33S", "quadrupole_coupling_size_MHz": 1.5, "highest_NQR_line_MHz": 0.763}, "O1": {"Vzz_1e21_V_per_m2": 13.7, "asymmetry": 0.21, "isotope": "17O", "quadrupole_coupling_size_MHz": 8.49, "highest_NQR_line_MHz": 2.53}, "O2": {"Vzz_1e21_V_per_m2": 13.8, "asymmetry": 0.27, "isotope": "17O", "quadrupole_coupling_size_MHz": 8.53, "highest_NQR_line_MHz": 2.52}, "O3": {"Vzz_1e21_V_per_m2": 14.4, "asymmetry": 0.26, "isotope": "17O", "quadrupole_coupling_size_MHz": 8.93, "highest_NQR_line_MHz": 2.64}, "O4": {"Vzz_1e21_V_per_m2": 12.8, "asymmetry": 0.17, "isotope": "17O", "quadrupole_coupling_size_MHz": 7.95, "highest_NQR_line_MHz": 2.37}, "O5": {"Vzz_1e21_V_per_m2": 13.8, "asymmetry": 0.22, "isotope": "17O", "quadrupole_coupling_size_MHz": 8.56, "highest_NQR_line_MHz": 2.54}, "O6": {"Vzz_1e21_V_per_m2": 14.6, "asymmetry": 0.06, "isotope": "17O", "quadrupole_coupling_size_MHz": 9.06, "highest_NQR_line_MHz": 2.71}, "O7": {"Vzz_1e21_V_per_m2": 13.8, "asymmetry": 0.22, "isotope": "17O", "quadrupole_coupling_size_MHz": 8.55, "highest_NQR_line_MHz": 2.54}, "O8": {"Vzz_1e21_V_per_m2": 13.8, "asymmetry": 0.22, "isotope": "17O", "quadrupole_coupling_size_MHz": 8.55, "highest_NQR_line_MHz": 2.54}, "O9": {"Vzz_1e21_V_per_m2": 13.9, "asymmetry": 0.19, "isotope": "17O", "quadrupole_coupling_size_MHz": 8.59, "highest_NQR_line_MHz": 2.56}, "O10": {"Vzz_1e21_V_per_m2": 14.3, "asymmetry": 0.05, "isotope": "17O", "quadrupole_coupling_size_MHz": 8.84, "highest_NQR_line_MHz": 2.65}, "O11": {"Vzz_1e21_V_per_m2": 14.6, "asymmetry": 0.23, "isotope": "17O", "quadrupole_coupling_size_MHz": 9.05, "highest_NQR_line_MHz": 2.68}, "O12": {"Vzz_1e21_V_per_m2": 14.9, "asymmetry": 0.16, "isotope": "17O", "quadrupole_coupling_size_MHz": 9.19, "highest_NQR_line_MHz": 2.74}}}, "ground_state": {"method": "r²SCAN", "program": "dft", "energy_above_hull_meV_per_atom": 20, "magnetic_order": "none"}, "notes_on_the_results": {"notes": ["By Löwdin's projections, Bi1's p orbital along the axis of Vzz holds 0.41 electrons, and the two across it 0.44 each on average; Bi2's p orbital along the axis of Vzz holds 0.45 electrons, and the two across it 0.44 each on average. These counts move charge from anions to cations, so they compare only between sites with like neighbours, and to about 0.03 electron. In our tests an imbalance of under 0.2 electron followed the gradient poorly.", "The remaining notes are on the crystal's structure and ground state.", "The crystal's relaxation moved far from the starting structure.", "The crystal lies 20 meV per atom above another structure of this formula, one from the Materials Project in space group C2/c.", "The ground state's band edges weren't searched for again with spin–orbit coupling, so its gap with that may be too wide.", "Without spin–orbit coupling, a wide gap in r²SCAN of an oxide of Bi is typically within about 10% of the measured edge of absorption."]}, "run_times": {"this_property": ["r²SCAN single point with electric field gradients (68 atoms, 36 k-points, 800 eV cutoff): 71 s on 16 vCPUs (AMD EPYC).", "r²SCAN single point (68 atoms, 36 k-points): 59 s on 16 vCPUs (AMD EPYC).", "Together these used 35 vCPU-minutes."]}}